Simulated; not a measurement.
{"formula": "RbInCl2F2", "space_group": "P4/mmm", "property": "refractive index and optical absorption", "method": {"name": "r²SCAN+rVV10 by independent particles, moved to HSE06's gap, without excitons, local fields, phonons or spin–orbit coupling", "program": "dft", "known_error": "In our tests on 54 crystals with direct gaps over 1.2 eV, it missed the refractive index measured below the gap by 3% on average, while Abbe numbers were about a quarter too high, and absorption near the edge was often only half the measured."}, "notes": ["The onsets rest on HSE06's gap, which is too narrow in such halides, and leave out excitons, which lower a real edge and so take back part of that error. In our tests on five, that gap lay from 1.5 eV under the measured edge of absorption to 0.3 above it.", "The remaining notes are on the crystal's structure and ground state.", "The gap of a halide in r²SCAN+rVV10 is typically 25 to 35% too narrow, by our tests."], "values": {"refractive_index_at_long_wavelengths": 1.59, "electronic_permittivity": 2.53, "refractive_index_at_589_nm": 1.61, "refractive_index_at_589_nm_by_polarisation": {"across c": 1.57, "along c": 1.68}, "birefringence_at_long_wavelengths": 0.097, "birefringence_at_589_nm": 0.107, "abbe_number": 47, "onset_of_direct_absorption_at_1_per_μm_eV": 5.44, "onset_above_band_gap_eV": 0.55, "onset_of_direct_absorption_at_10_per_μm_eV": 6.18, "direct_absorption_at_589_nm_per_μm": 0, "efficiency_of_an_ideal_solar_cell_0.5_μm_thick_by_direct_absorption_percent": 0.0}, "structure": {"cell": {"a": 4.176, "c": 8.232}, "sites": [["Rb", "1a", 0, 0, 0], ["In", "1d", 0.5, 0.5, 0.5], ["Cl", "2h", 0.5, 0.5, 0.2005], ["F", "2e", 0, 0.5, 0.5]], "relaxed_in": "r²SCAN+rVV10", "starting_structure": "a calculated one, made by putting other elements into a structure from the Materials Project or the Crystallography Open Database and relaxing it with the learned potential PET-OMat"}, "ground_state": {"method": "r²SCAN+rVV10", "program": "dft", "energy_above_hull_meV_per_atom": 19, "magnetic_order": "none"}, "notes_on_the_results": {"notes": ["Every transition is moved up by 0.88 eV, which makes the least direct gap 5.15 eV, as in HSE06. The band gap in HSE06 is 4.89 eV, and without phonons nothing is absorbed between the two.", "The transition across r²SCAN+rVV10's least direct gap, at Γ, is forbidden or nearly so: its Kane energy 2|p|²/m is under 0.01 eV. The first transition at that point whose mean Kane energy is 1 eV or more lies 0.37 eV higher.", "Some polarisation reaches 1 per μm at 5.33 eV, and at 5.50 eV all of them do, a spread of 0.17 eV. By axis, it is first reached at 5.33 eV across c and 5.50 eV along c.", "Up to 12 eV, the mean ε₂, smoothed by 0.1 eV, has peaks of 1.3 at 7.8 eV and 3.4 at 10.0 eV."]}, "run_times": {"this_property": ["HSE06 single point with band energies (6 atoms, 75 k-points, bands at 4 k-points): 12 s on 16 vCPUs (Intel Xeon).", "r²SCAN+rVV10 single point with independent-particle optics (6 atoms, 128 k-points, 53 bands, k·p interpolation between the k-points): 31 s on 4 vCPUs (Intel Xeon).", "r²SCAN+rVV10 single point with independent-particle optics (6 atoms, 128 k-points, 1 k-point for the optics, 15 empty bands): 11 s on 4 vCPUs (Intel Xeon).", "Together these used 6.0 vCPU-minutes."]}}